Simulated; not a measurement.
{"formula": "FeRh6Ga", "space_group": "C2/m", "property": "electric field gradients and quadrupole couplings", "method": {"name": "r²SCAN", "program": "dft", "known_error": "In our tests on 74 crystals, none a known magnet or with a U, 83 quadrupole couplings lay typically 10% from the measured ones, but small ones can be far off, and in four salts with nearly degenerate d orbitals Fe's Mössbauer splittings were mostly 1.6 to 3 times too large."}, "notes": ["The gradients are for atoms at rest. Vzz is the tensor's principal value of largest size. A coupling is the size of eQVzz/h, for the isotope's tabulated quadrupole moment Q (Stone, IAEA, INDC(NDS)-0833, 2021). A site's number counts its element's sites in the structure's order.", "The gradients are those of the magnetic state, whose order, uneven filling of the orbitals or slight distortion can give a site a gradient or an asymmetry that the structure's symmetry forbids. Where it makes a site's atoms differ, the largest is given. An NQR line leaves out the hyperfine field of that order, which would split it.", "The remaining notes are on the crystal's structure and ground state.", "r²SCAN puts the magnetic metals Cr, Fe and Co too low in energy beside many of their compounds, so one that has been made can seem unstable, most of all where that element is among its competing phases.", "r²SCAN can give a metal moments that are too large, or that the real one lacks, and can choose the wrong order."], "caution": "Some of these results are doubtful; see the notes after them.", "values": {"sites": {"Fe": {"Vzz_1e21_V_per_m2": -0.37, "asymmetry": 0.47}, "Rh1": {"Vzz_1e21_V_per_m2": 1.56, "asymmetry": 0.66}, "Rh2": {"Vzz_1e21_V_per_m2": 2.22, "asymmetry": 0.22}, "Rh3": {"Vzz_1e21_V_per_m2": -1.38, "asymmetry": 0.15}, "Ga": {"Vzz_1e21_V_per_m2": -0.9, "asymmetry": 0.23, "Vzz_axis": "at 37° to its shortest bond (to Rh)", "isotope": "69Ga", "quadrupole_coupling_size_MHz": 3.7, "highest_NQR_line_MHz": 1.87}}}, "structure": {"cell": {"a": 8.401, "b": 3.814, "c": 7.63, "beta": 117.05}, "sites": [["Fe", "2a", 0, 0, 0], ["Rh", "4i", 0.2488, 0, 0.8756], ["Rh", "4i", 0.2506, 0, 0.3739], ["Rh", "4i", 0.4988, 0, 0.7547], ["Ga", "2c", 0, 0, 0.5]], "relaxed_in": "r²SCAN", "starting_structure": "a calculated one from the Alexandria database"}, "ground_state": {"method": "r²SCAN", "program": "dft", "energy_above_hull_meV_per_atom": 55, "magnetic_order": "antiferromagnetic"}, "notes_on_the_results": {"notes": ["By Löwdin's projections, Ga's p orbital along the axis of Vzz holds 0.81 electrons, and the two across it 0.79 each on average. These counts move charge from anions to cations, so they compare only between sites with like neighbours, and to about 0.03 electron. In our tests an imbalance of under 0.2 electron followed the gradient poorly.", "At Fe, Rh1, Rh2 and Rh3, a coarser mesh of k-points may change the gradient by up to a quarter, or by 0.04 × 10²¹ V/m² where it is small."]}, "run_times": {"this_property": ["r²SCAN single point with electric field gradients, 2 runs (16 atoms, spin-polarised): 49 s (432 k-points) and 1.9 min (960 k-points) on 16 vCPUs (AMD EPYC).", "r²SCAN single point (16 atoms, 432 k-points, spin-polarised): 79 s on 16 vCPUs (AMD EPYC).", "Together these used 64 vCPU-minutes."]}}